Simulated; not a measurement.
{"formula": "CaY2S4", "space_group": "Fd-3m", "property": "refractive index and optical absorption", "method": {"name": "r²SCAN+rVV10 by independent particles, moved to HSE06's gap, without excitons, local fields, phonons or spin–orbit coupling", "program": "dft", "known_error": "In our tests on 54 crystals with direct gaps over 1.2 eV, it missed the refractive index measured below the gap by 3% on average, while Abbe numbers were about a quarter too high, and absorption near the edge was often only half the measured."}, "notes": ["The onsets share the error of HSE06's gap. In our tests on 150 semiconductors to which it gave 1 to 4 eV, HSE06 missed the measured gap by 0.3 eV on average, and was up to about 1 eV too narrow in ionic ones.", "The remaining notes are on the crystal's structure and ground state.", "The gap in r²SCAN+rVV10 is typically 20 to 30% too narrow, by our tests."], "caution": "The crystal's structure or ground state is in some doubt; see the notes after the results.", "structure": {"origin_choice": 2, "cell": {"a": 11.443}, "sites": [["Ca", "8a", 0.125, 0.125, 0.125], ["Y", "16d", 0.5, 0.5, 0.5], ["S", "32e", 0.2608, 0.2608, 0.2608]], "relaxed_in": "r²SCAN+rVV10", "starting_structure": "a calculated one from the Open Quantum Materials Database"}, "values": {"refractive_index_at_long_wavelengths": 2.17, "electronic_permittivity": 4.73, "refractive_index_at_589_nm": 2.27, "abbe_number": 17, "onset_of_direct_absorption_at_1_per_μm_eV": 3.79, "onset_above_band_gap_eV": 0.28, "onset_of_direct_absorption_at_10_per_μm_eV": 4.03, "direct_absorption_at_589_nm_per_μm": 0, "efficiency_of_an_ideal_solar_cell_0.5_μm_thick_by_direct_absorption_percent": 0.5}, "ground_state": {"method": "r²SCAN+rVV10", "program": "dft", "energy_above_hull_meV_per_atom": 63, "magnetic_order": "none"}, "notes_on_the_results": {"notes": ["Every transition is moved up by 0.64 eV, which makes the least direct gap 3.51 eV, as in HSE06. That is also its band gap.", "The transition across r²SCAN+rVV10's least direct gap, at Γ, is weak: its Kane energy 2|p|²/m is 0.19 eV, as a mean over polarisations. Several states lie at each end, and the Kane energy is summed over those at one end. The first transition at that point whose mean Kane energy is 1 eV or more lies 0.43 eV higher.", "Up to 11 eV, the mean ε₂, smoothed by 0.1 eV, has 5 peaks, of which the lowest in energy and the most prominent are 4.3 at 4.5 eV, 5.4 at 5.3 eV, 7.6 at 6.4 eV and 7.7 at 7.4 eV.", "The remaining notes are on the crystal's structure and ground state.", "Another structure of this formula, one from the Materials Project in space group Pnma, lies 63 meV per atom below the crystal."]}, "run_times": {"this_property": ["HSE06 single point with band energies (14 atoms, 3×3×3 k-mesh, bands at 4 k-points): 20 s on 16 vCPUs (Intel Xeon).", "r²SCAN+rVV10 single point with independent-particle optics (14 atoms, 4×4×4 k-mesh, 154 bands, k·p interpolation between the k-points): 59 s on 4 vCPUs (Intel Xeon).", "r²SCAN+rVV10 single point with independent-particle optics (14 atoms, 4×4×4 k-mesh, 1 k-point for the optics, 60 empty bands): 37 s on 4 vCPUs (Intel Xeon).", "Together these used 12 vCPU-minutes."]}}